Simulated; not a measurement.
{"formula": "La2MnRu2", "space_group": "Immm", "property": "relaxed structure and formation energy", "method": {"name": "r²SCAN", "program": "dft", "known_error": "On magnetic metals in our tests, it missed measured formation enthalpies by 0.08 eV per atom and volumes by 2% on average. Its competing phases and elements may have used any of our builds. Put on one zero, their energies agreed within 0.13 meV per atom in nine of ten, but about one magnetic run in fifty ended in another state."}, "notes": ["A learned potential took the relaxation's first steps, and DFT finished it. No distortion of lower symmetry was looked for, except any that an order of spins or orbitals brings, so the crystal may be unstable against one.", "The hull is built from a list of measured and predicted phases of these elements, in the same method. Most of those were relaxed by a learned potential and then loosely by DFT, which in a few left the potential's cell as it was.", "In our tests the cohesive energies of 22 transition metals missed by 0.4 eV per atom on average, and a compound carries its elements' errors in proportion.", "The states at the Fermi level are averaged over about 0.1 eV.", "Our list of phases has no other structure of this formula, so none was compared.", "A non-collinear magnetic order, of which none was calculated, may be lower.", "r²SCAN can give a metal moments that are too large, or that the real one lacks, and can choose the wrong order."], "structure": {"cell": {"a": 4.176, "b": 6.015, "c": 8.665}, "sites": [["La", "4i", 0, 0, 0.2989], ["Mn", "2b", 0, 0.5, 0.5], ["Ru", "4g", 0, 0.2542, 0]], "relaxed_in": "r²SCAN", "before_relaxation": {"source": "a calculated one from the Alexandria database", "space_group": "Immm", "cell": {"a": 4.13, "b": 5.958, "c": 8.831}, "sites": [["La", "4i", 0, 0, 0.296], ["Mn", "2b", 0, 0.5, 0.5], ["Ru", "4g", 0, 0.255, 0]]}}, "values": {"formation_energy_eV_per_atom": -0.188, "energy_above_hull_meV_per_atom": 52, "cohesive_energy_eV_per_atom": 4.92, "band_gap_eV": 0.0, "states_at_fermi_level_per_eV_per_atom": 0.56, "unenhanced_sommerfeld_coefficient_mJ_per_K2_per_mol_of_atoms": 1.33, "density_g_per_cm3": 8.16, "volume_Å3_per_atom": 21.76, "magnetic_order": "antiferromagnetic", "kind_of_order_is_decided_in_this_method": true, "net_moment_μB_per_formula_unit": 0.0, "dimensions_of_bonding": 3, "is_polar": false, "nearest_neighbours_Å": {"Mn–Ru": 2.59, "La–Ru": 3.01}, "neighbours": {"La": "6 Ru (2 at 3.01 and 4 at 3.10 Å), 4 Mn (2 at 3.33 and 2 at 3.48 Å) and 5 La (1 at 3.49 and 4 at 3.76 Å)", "Mn": "4 Ru at 2.59 Å and 8 La (4 at 3.33 and 4 at 3.48 Å) [icosahedron]", "Ru": "2 Mn at 2.59 Å (108° apart), 2 Ru at 2.96 and 3.06 Å and 6 La (2 at 3.01 and 4 at 3.10 Å)"}, "lowest_mixture_of_other_formulas": [{"formula": "La2Ru", "space_group": "Pnma", "share_of_atoms": 0.6, "formation_energy_eV_per_atom": -0.319, "structure_is_from": "OQMD"}, {"formula": "MnRu", "space_group": "Pm-3m", "share_of_atoms": 0.4, "formation_energy_eV_per_atom": -0.122, "structure_is_by_analogy": true}], "energy_above_that_mixture_meV_per_atom": 52}, "notes_on_the_results": {"notes": ["The formation energy is relative to double hcp La, antiferromagnetic δ-Mn (lower in r²SCAN than its usual form) and hcp Ru."]}, "run_times": {"relaxation_and_ground_state": ["The learned potential PET-OMat, first guess at the structure, which DFT may not use (5 atoms): 12 s on 4 vCPUs (AMD EPYC).", "r²SCAN single point, 4 runs (5 atoms, spin-polarised): from 7 s (96 k-points) to 21 s (768 k-points) on 4 vCPUs (AMD EPYC), summing to 57 s.", "r²SCAN single point, 6 runs (10 atoms, spin-polarised): from 12 s (288 k-points, light settings) to 29 s (405 k-points) on 16 vCPUs (AMD EPYC), summing to 1.7 min.", "r²SCAN relaxation, 2 runs (spin-polarised): 14 s (5 atoms, 576 k-points, 6 steps) and 25 s (10 atoms, 196 k-points, 5 steps) on 16 vCPUs (AMD EPYC).", "r²SCAN single point with band energies (10 atoms, 405 k-points, bands at 297 k-points, spin-polarised): 38 s on 16 vCPUs (AMD EPYC).", "Together these used 53 vCPU-minutes."]}}